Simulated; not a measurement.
{"formula": "Sr2SnO2Se2", "space_group": "C2/m", "property": "effective masses", "method": {"name": "r²SCAN without spin–orbit coupling or phonons, as the bare bands' conductivity masses, averaged over each edge's carriers at 300 K", "program": "The DFT code and BoltzTraP2 26.3.1", "known_error": "In our tests against HSE06 with spin–orbit coupling, r²SCAN's mean masses were 8% off for the electrons of 12 semiconductors and 13% off for the holes of nine, which were mostly too light."}, "notes": ["A carrier's mass is the harmonic mean over directions.", "The distance to the next band is the least at one k-point, among the states within 0.1 eV of the edge.", "Coordinates of k are in the reciprocal axes of the conventional cell.", "The remaining notes are on the crystal's structure and ground state.", "The gap in r²SCAN is typically 20 to 30% too narrow, by our tests."], "structure": {"cell": {"a": 12.192, "b": 3.949, "c": 7.311, "beta": 121.05}, "sites": [["Sr", "4i", 0.1924, 0, 0.7427], ["Sn", "2a", 0, 0, 0], ["O", "4i", 0.1818, 0, 0.0746], ["Se", "4i", 0.4458, 0, 0.6969]], "relaxed_in": "r²SCAN", "starting_structure": "a calculated one from the Alexandria database"}, "values": {"electron_mass_mₑ": 1.1, "electron_masses_by_direction_mₑ": {"along b": 0.64, "at 15° from c": 1.4, "at 15° from the normal to the bc plane": 2.7}, "electron_density_of_states_mass_mₑ": 1.5, "effective_density_of_conduction_states_at_300_K_per_cm3": 4.5e+19, "conduction_bottom_at": "Γ", "distance_to_the_next_conduction_band_eV": 1.94, "hole_mass_mₑ": 0.97, "hole_masses_by_direction_mₑ": {"along c": 0.4, "along b": 2.2, "normal to the bc plane": 10}, "hole_density_of_states_mass_mₑ": 3.0, "effective_density_of_valence_states_at_300_K_per_cm3": 1.3e+20, "valence_top_at": "near k = (0, 0.43, 0)", "distance_to_the_next_valence_band_eV": 0.47}, "ground_state": {"method": "r²SCAN", "program": "dft", "energy_above_hull_meV_per_atom": 62, "magnetic_order": "none"}, "run_times": {"this_property": ["r²SCAN single point with band energies, 2 runs (7 atoms, 72 k-points): 7 s (bands at 1 k-point) and 11 s (bands at 104 k-points) on 4 vCPUs (AMD EPYC).", "r²SCAN single point with band energies, 4 runs (7 atoms, 72 k-points): from 8 s (bands at 282 k-points) to 12 s (bands at 320 k-points) on 16 vCPUs (AMD EPYC), summing to 38 s.", "BoltzTraP2, band interpolation and Boltzmann transport (7 atoms, 4 bands, 618 irreducible k-points): 10 s on 4 vCPUs (AMD EPYC).", "Together these used 12 vCPU-minutes."]}}